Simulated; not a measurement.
{"formula": "Sn2SbSe4", "space_group": "Fdd2", "property": "relaxed structure and formation energy", "method": {"name": "r²SCAN+rVV10", "program": "dft"}, "notes": ["A learned potential took the relaxation's first steps, and DFT finished it. No distortion of lower symmetry was looked for, except any that an order of spins or orbitals brings, so the crystal may be unstable against one.", "The values with spin–orbit coupling rest on a further run, with no atom moved. All the others leave it out.", "The hull is built from a list of measured and predicted phases of these elements, in the same method. Most of those were relaxed by a learned potential and then loosely by DFT, which in a few left the potential's cell as it was.", "The states at the Fermi level are averaged over about 0.1 eV.", "A label such as Se1 counts that element's sites, in the structure's order.", "The formation energy is relative to grey Sn, rhombohedral Sb and trigonal Se.", "Our list of phases has no other structure of this formula, so none was compared."], "values": {"formation_energy_eV_per_atom": -0.319, "energy_above_hull_meV_per_atom": 85, "cohesive_energy_eV_per_atom": 3.25, "band_gap_eV": 0.0, "states_at_fermi_level_per_eV_per_atom": 0.24, "unenhanced_sommerfeld_coefficient_mJ_per_K2_per_mol_of_atoms": 0.56, "density_g_per_cm3": 5.7, "volume_Å3_per_atom": 28.11, "magnetic_order": "none", "formation_energy_with_spin_orbit_eV_per_atom": -0.31, "band_gap_with_spin_orbit_eV": 0.0, "states_at_fermi_level_with_spin_orbit_per_eV_per_atom": 0.23, "dimensions_of_bonding": 3, "is_polar": true, "nearest_neighbours_Å": {"Sb–Se": 2.72, "Sn–Se": 2.78}, "neighbours": {"Sn": "6 Se at 2.78 to 3.06 Å [SnSe₆ octahedron, uneven bonds, angles 81 to 97°]", "Sb": "6 Se (2 at 2.72, 2 at 2.87 and 2 at 3.02 Å) [SbSe₆ octahedron, uneven bonds, angles 86 to 101°]", "Se1": "1 Sb at 2.72 Å and 3 Sn (1 at 2.78, 1 at 2.85 and 1 at 2.97 Å)", "Se2": "3 Sn (1 at 2.81, 1 at 3.03 and 1 at 3.06 Å) and 2 Sb at 2.87 and 3.02 Å"}, "shortest_distances_of_other_pairs_Å": {"Sn–Sb": 3.74}, "lowest_mixture_of_other_formulas": [{"formula": "SnSe", "space_group": "Pnma", "share_of_atoms": 0.429, "formation_energy_eV_per_atom": -0.478, "structure_is_from": "the Materials Project"}, {"formula": "Sb2Se3", "space_group": "Pnma", "share_of_atoms": 0.357, "formation_energy_eV_per_atom": -0.289, "structure_is_from": "the Materials Project"}, {"formula": "SnSe2", "space_group": "P-3m1", "share_of_atoms": 0.214, "formation_energy_eV_per_atom": -0.443, "structure_is_from": "the Materials Project"}], "energy_above_that_mixture_meV_per_atom": 85}, "structure": {"cell": {"a": 13.925, "b": 13.862, "c": 8.156}, "sites": [["Sn", "16b", 0.018, 0.25, 0], ["Sb", "8a", 0, 0, 0.2292], ["Se", "16b", 0.1235, 0.3317, 0.2659], ["Se", "16b", 0.125, 0.3353, 0.7455]], "relaxed_in": "r²SCAN+rVV10", "before_relaxation": {"source": "a calculated one from the Alexandria database", "space_group": "Fdd2", "cell": {"a": 14.017, "b": 14.08, "c": 8.324}, "sites": [["Sn", "16b", 0.0179, 0.2486, 0], ["Sb", "8a", 0, 0, 0.2298], ["Se", "16b", 0.1228, 0.3298, 0.2683], ["Se", "16b", 0.1244, 0.3361, 0.7438]]}}, "notes_on_the_results": {"notes": ["Through its 6 Se, Sn shares a face with 1 Sb, edges with 2 Sn and 2 Sb, and corners with 8 Sn (Sn–Se–Sn 125 to 137°) and 2 Sb. Through its 6 Se, Sb shares faces with 2 Sn, edges with 4 Sn, and corners with 4 Sn and 4 Sb (Sb–Se–Sb 129°).", "No moments survive from a start with parallel spins.", "Its electrons could fill whole bands, but these overlap the next by at least 0.72 eV."], "on_the_method": {"known_error": "On compounds with a large volume per atom in our tests, it missed measured formation enthalpies by 0.06 eV per atom and volumes by 1.7% on average. Its competing phases and elements may have used any of our builds. Put on one zero, their energies agreed within 0.13 meV per atom in nine of ten, but about one magnetic run in fifty ended in another state."}}, "run_times": {"relaxation_and_ground_state": ["The learned potential PET-MAD, first guess at the structure, which DFT may not use (14 atoms): 12 s on 4 vCPUs (Intel Xeon).", "r²SCAN+rVV10 single point, 2 runs (14 atoms): 31 s (105 k-points, light settings) and 37 s (3×3×3 k-mesh, spin-polarised) on 4 vCPUs (Intel Xeon).", "r²SCAN+rVV10 single point, 2 runs (14 atoms): 9 s (105 k-points, spin-polarised, light settings) and 13 s (6×6×6 k-mesh) on 16 vCPUs (AMD EPYC).", "r²SCAN+rVV10 relaxation (14 atoms, 96 k-points, 7 steps): 22 s on 16 vCPUs (AMD EPYC).", "r²SCAN+rVV10 single point with band energies (14 atoms, 5×5×5 k-mesh, bands at 95 k-points): 21 s on 16 vCPUs (AMD EPYC).", "r²SCAN+rVV10 single point with density of states (14 atoms, 45 k-points, 360-point k-mesh for the density of states): 15 s on 16 vCPUs (AMD EPYC).", "r²SCAN+rVV10+SOC single point with density of states (14 atoms, 45 k-points, 360-point k-mesh for the density of states): 90 s on 16 vCPUs (Intel Xeon).", "Together these used 51 vCPU-minutes."]}}